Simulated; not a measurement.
{"formula": "Ca8Pd2Sb", "space_group": "C2/m", "property": "relaxed structure and formation energy", "method": {"name": "r²SCAN", "program": "dft", "known_error": "On alloys and other crystals with few anions or none in our tests, it missed measured formation enthalpies by 0.05 eV per atom and volumes by 1.5% on average. Its competing phases and elements may have used any of our builds. Put on one zero, their energies agreed within 0.13 meV per atom in nine of ten, but about one magnetic run in fifty ended in another state."}, "notes": ["The values with spin–orbit coupling rest on a further run, with no atom moved. All the others leave it out.", "The hull is built from a list of measured and predicted phases of these elements, in the same method. Most of those were relaxed by a learned potential and then loosely by DFT, which in a few left the potential's cell as it was.", "In our tests the cohesive energies of 22 transition metals missed by 0.4 eV per atom on average, and a compound carries its elements' errors in proportion.", "The states at the Fermi level are averaged over about 0.1 eV.", "A label such as Ca1 counts that element's sites, in the structure's order.", "The formation energy is relative to fcc Ca, fcc Pd (ferromagnetic in r²SCAN, unlike the real metal; the moments lower that metal by about 10 meV per Pd atom) and rhombohedral Sb.", "Our list of phases has no other structure of this formula, so none was compared."], "structure": {"cell": {"a": 9.24, "b": 13.602, "c": 5.628, "beta": 104.05}, "sites": [["Ca", "4g", 0, 0.2411, 0], ["Ca", "4i", 0.3785, 0, 0.1972], ["Ca", "8j", 0.1988, 0.1339, 0.5867], ["Pd", "4h", 0, 0.3141, 0.5], ["Sb", "2a", 0, 0, 0]], "relaxed_in": "r²SCAN", "before_relaxation": {"source": "a calculated one from the Alexandria database", "space_group": "Cm", "cell": {"a": 9.224, "b": 13.604, "c": 5.693, "beta": 104.31}, "sites": [["Ca", "2a", 0, 0, 0], ["Ca", "2a", 0.243, 0, 0.607], ["Ca", "4b", 0.121, 0.2589, 0.8032], ["Ca", "4b", 0.3201, 0.367, 0.3884], ["Ca", "4b", 0.4225, 0.1331, 0.2168], ["Pd", "4b", 0.1215, 0.1852, 0.3035], ["Sb", "2a", 0.6215, 0, 0.8104]]}}, "values": {"formation_energy_eV_per_atom": -0.493, "energy_above_hull_meV_per_atom": 105, "cohesive_energy_eV_per_atom": 2.98, "band_gap_eV": 0.0, "states_at_fermi_level_per_eV_per_atom": 0.55, "unenhanced_sommerfeld_coefficient_mJ_per_K2_per_mol_of_atoms": 1.3, "density_g_per_cm3": 3.17, "volume_Å3_per_atom": 31.19, "magnetic_order": "none", "formation_energy_with_spin_orbit_eV_per_atom": -0.491, "band_gap_with_spin_orbit_eV": 0.0, "states_at_fermi_level_with_spin_orbit_per_eV_per_atom": 0.55, "dimensions_of_bonding": 3, "is_polar": false, "nearest_neighbours_Å": {"Ca–Pd": 2.98, "Ca–Sb": 3.28}, "neighbours": {"Ca1": "2 Pd at 2.98 Å, 1 Sb at 3.28 Å and 8 Ca at 3.59 to 3.94 Å", "Ca2": "2 Pd at 3.10 Å, 1 Sb at 3.40 Å and 8 Ca at 3.52 to 3.94 Å", "Ca3": "2 Pd at 3.02 and 3.03 Å (109° apart), 8 Ca at 3.50 to 3.89 Å and 2 Sb at 3.77 and 3.83 Å", "Pd": "8 Ca at 2.98 to 3.10 Å [square antiprism]", "Sb": "12 Ca at 3.28 to 3.83 Å [cuboctahedron]"}, "lowest_mixture_of_other_formulas": [{"formula": "Ca3Pd", "space_group": "Pnma", "share_of_atoms": 0.727, "formation_energy_eV_per_atom": -0.424, "structure_is_from": "the Materials Project"}, {"formula": "Ca2Sb", "space_group": "I4/mmm", "share_of_atoms": 0.273, "formation_energy_eV_per_atom": -1.063, "structure_is_from": "the Materials Project"}], "energy_above_that_mixture_meV_per_atom": 105}, "notes_on_the_results": {"notes": ["DFT reaches this structure both by itself and after a learned potential has taken the relaxation's first steps. No distortion of lower symmetry was looked for, except any that an order of spins or orbitals brings, so the crystal may be unstable against one.", "The crystal's relaxation began in space group Cm with 11 atoms in the primitive cell, and ended within 0.03 Å of the higher symmetry of space group C2/m.", "No lower state came from starting with parallel or opposed spins."]}, "run_times": {"relaxation_and_ground_state": ["The learned potential PET-MAD, first guess at the structure, which DFT may not use (11 atoms): 20 s on 4 vCPUs (AMD EPYC).", "r²SCAN single point, 3 runs (11 atoms): from 49 s (96 k-points, light settings) to 4.6 min (30 k-points, spin-polarised) on 4 vCPUs (Intel Xeon), summing to 9.0 min.", "r²SCAN single point, 8 runs (11 atoms, 96 k-points, spin-polarised, light settings): 24 to 97 s each on 16 vCPUs (Intel Xeon), summing to 7.2 min.", "r²SCAN relaxation, 4 runs (11 atoms): from 14 s (45 k-points, 3 steps) to 72 s (135 k-points, 8 steps) on 16 vCPUs, summing to 2.9 min.", "r²SCAN single point with band energies (11 atoms, 144 k-points, bands at 219 k-points): 40 s on 16 vCPUs (Intel Xeon).", "r²SCAN single point with density of states (11 atoms, 75 k-points, 600-point k-mesh for the density of states): 21 s on 16 vCPUs (Intel Xeon).", "r²SCAN+SOC single point with density of states (11 atoms, 75 k-points, 600-point k-mesh for the density of states): 2.1 min on 16 vCPUs (Intel Xeon).", "Together these used 4.1 vCPU-hours."]}}